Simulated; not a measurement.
{"step": "CH3CH2I* → C2H5* + I*", "covered_by": "C2H5*, 5 in the cell, or 4.9 a nm²", "face": "Ru(0001)", "about": "Part of a network of reactions for the thermal atomic layer deposition of Ru on itself. The slab was cut from the crystal at rev-vdW-DF2's lattice (a = 2.711, c = 4.276 Å), and is 6.4 Å thick, with its lowest 50% of atoms held. In rev-vdW-DF2's tests of this slab with Cl, CO and an adatom, a finer k-mesh than the energies' moved an energy of adsorption by up to 0.01 eV (0.5%), a wider cell (where the site was the same) by 0.01 eV (0.6%), and more held layers by 0.07 eV (3.3%), where the percentages are of those energies' mean size.", "method": "Plane-wave PAW DFT in our DFT code. rev-vdW-DF2 made the structures and vibrations, from starts that learned potentials proposed, and r²SCAN+rVV10, optB88-vdW and RPBE are single points on those structures. optB88-vdW is close kin to rev-vdW-DF2, so their agreement shows little. RPBE has no dispersion, so it binds large fragments too weakly, to the slab and to each other. A star marks what is adsorbed. Energies are electronic, with no zero-point energy unless they say so. PET-MAD ran with D3 dispersion. The slab is Ru64, with its lowest 32 atoms held, in a cell of 1.02 nm² by 25 Å, with a dipole correction. Its k-mesh is 2×2 shifted for structures and 3×3 shifted for energies, which are extrapolated from a Gaussian smearing of 0.2 eV. Each energy had a search for lower electronic states. rev-vdW-DF2's also tested for a magnet, and the other methods have spin only where it found one. In a bond or a structure the slab's atoms are marked (s) and the layer's (l), and z is from the slab's highest atom under the layer alone. Atoms count as bonded within 1.22 times the sum of their covalent radii plus 0.1 Å, and hollows of different stacking aren't told apart. Wavenumbers are with the slab held still, so by the reduced mass the stretch of a bond to one of its atoms is too low, by up to about half where that atom is much the lighter. The layer is held still too, so the stretch of a heavy atom's bond to one of its light atoms can be several times too low. The layer's copies are spectators, and whatever the equation names is added to them. Every structure has that same count, which stay whole on the slab but are arranged anew, and its energy is taken against the layer alone, as its own search arranged it, which needn't be the lowest way. What is added can squeeze the spectators into the rest of a small cell, which can cost more than on a wide face at this coverage. Only a metal atom that is added, bare or in a complex, may bond to spectators, and not if one of its ligands is their like. Any other bond to one counts as another species, and so as another step. Whether such a layer would form, or last at a process's temperature, isn't tested here. Each reactant and product is at its lowest found, in a cell of its own with the whole layer.", "the_layer_alone_in_rev-vdW-DF2": {"copies_by_their_bonds": {"C to 3 Ru; H to 1 Ru": 2, "C to 2 Ru": 1, "C to 3 Ru; H to 1 Ru (×2)": 1, "C to 1 Ru": 1}}, "search": "The learned potential PET-MAD began 18 scans and 40 guesses with the bonds half made, tried tops in 112 further arrangements of the spectators, and refined the lowest. DFT tried 3 of its lowest paths, and a lower one may exist. Moves between sites, of the spectators too, are taken to be faster than the step.", "known_errors": ["Against 15 barriers of small molecules on Ru, Rh, Ir and NiAl, derived from measurements (three are those of functionals that match molecular beams, one of them RPBE), the mean absolute error was 0.41 eV (46% of the mean size) in rev-vdW-DF2, 0.50 (55%) in r²SCAN+rVV10, 0.35 (39%) in optB88-vdW and 0.16 (18%) in RPBE. On average rev-vdW-DF2 put the 7 from the gas 0.56 eV (77%) too low, the 5 splittings on the surface 0.29 eV (31%) too low and the 3 recombinations 0.28 eV (22%) too high. In rev-vdW-DF2, 29 differences between them of over 0.2 eV (0.87 on average) were 58% off, and 86% had the right sign. So rev-vdW-DF2 missed our pass mark (0.2 eV and 25%, with differences under 50% off and 85% right in sign). RPBE met it. Trends between faces are barely tested. No measured case had a halogen, a precursor or a large ligand, or was on Mo or a silicide.", "That check is of clean faces. Among spectators only two values were checked, water's binding among O on Ru and CO's barrier to burning among O on Rh (with 0.44 of a layer, against the measured 0.5), and the mean absolute error was 0.18 eV (20% of the mean size) in rev-vdW-DF2, 0.33 (37%) in r²SCAN+rVV10, 0.18 (21%) in optB88-vdW and 0.27 (30%) in RPBE. These are too few for a pass.", "A lower arrangement may exist. A fragment that is no step's reactant has seldom had such a start.", "Of 161 random states and tops on covered faces, a search twice as long from another seed found one lower by over 0.1 eV for 29 (18%), by 1.12 eV at most, and only a higher one for 25. It found one for 1 of the 2 that had none.", "In 14 random cases with no spin in the narrower cells, VASP's r²SCAN+rVV10 gave the saddles' heights over their two ends within 0.008 eV of this program's on average (1.0% of their mean size), and 0.04 eV at worst."], "outcome": "The top is a saddle that was converged on DFT's forces, with a negative curvature along its mode. DFT relaxations from its two sides gave the structures before and after it. Those could stop at 0.05 eV/Å, so either may be a shelf and no true minimum.", "top_above_the_reactants_eV": {"covered": {"rev-vdW-DF2": 0.42, "r²SCAN+rVV10": 0.28, "optB88-vdW": 0.38, "RPBE": 0.69, "range": "0.41 eV, 93% of their mean size (0.14 eV without RPBE)"}, "clean": {"rev-vdW-DF2": 0.1, "r²SCAN+rVV10": 0.13, "optB88-vdW": 0.11, "RPBE": 0.16}}, "top_above_the_free_molecule_eV": {"covered": {"rev-vdW-DF2": -0.43, "r²SCAN+rVV10": -0.75, "optB88-vdW": -0.53, "RPBE": 1.13, "range": "1.88 eV, 265% of their mean size (0.32 eV without RPBE)", "signs": "differ, but only by RPBE's"}, "clean": {"rev-vdW-DF2": -1.33, "r²SCAN+rVV10": -1.51, "optB88-vdW": -1.28, "RPBE": -0.28}}, "top_above_the_products_eV": {"covered": {"rev-vdW-DF2": 1.96, "r²SCAN+rVV10": 2.02, "optB88-vdW": 1.91, "RPBE": 1.61, "range": "0.41 eV, 22% of their mean size (0.11 eV without RPBE)"}, "clean": {"rev-vdW-DF2": 1.74, "r²SCAN+rVV10": 1.97, "optB88-vdW": 1.63, "RPBE": 1.49}}, "reaction_energy_eV": {"covered": {"rev-vdW-DF2": -1.54, "r²SCAN+rVV10": -1.74, "optB88-vdW": -1.54, "RPBE": -0.92, "range": "0.82 eV, 57% of their mean size (0.20 eV without RPBE)", "signs": "agree"}, "clean": {"rev-vdW-DF2": -1.63, "r²SCAN+rVV10": -1.84, "optB88-vdW": -1.51, "RPBE": -1.32}}, "rise_of_the_top_from_the_clean_face_eV": {"rev-vdW-DF2": 0.9, "r²SCAN+rVV10": 0.76, "optB88-vdW": 0.76, "RPBE": 1.42, "range": "0.66 eV, 69% of their mean size (0.14 eV without RPBE)", "signs": "agree"}, "rates": {"about": "By transition-state theory, at kT/h over the highest in free energy of the top and the two sides, with no tunnelling, diffusion or count of equivalent paths. Where two fragments meet, a constant is per site, and is to be multiplied by both coverages. The adsorbate's atoms vibrate harmonically on a rigid slab, with imaginary modes and those under 50 cm⁻¹ raised to that, which understates the entropy of what is loosely bound. They leave out the layer's own vibrations and the entropy of its arrangements.", "°C": [200, 300, 400], "forward": {"rev-vdW-DF2_zero_point_change_to_the_top_eV": -0.06, "rev-vdW-DF2_prefactor_over_the_top_at_300_°C_per_s": "3.4e+12", "log10_rate_constant_per_s": {"rev-vdW-DF2": [8.7, 9.4, 9.9], "r²SCAN+rVV10": [10.1, 10.6, 10.9], "optB88-vdW": [9.1, 9.8, 10.2], "RPBE": [5.8, 7.0, 7.9], "range": [4.3, 3.6, 3.0], "range_without_RPBE": [1.4, 1.2, 1.0]}}, "backward": {"rev-vdW-DF2_zero_point_change_to_the_top_eV": -0.04, "rev-vdW-DF2_prefactor_over_the_top_at_300_°C_per_s": "2.5e+13", "log10_rate_constant_per_s": {"rev-vdW-DF2": [-7.0, -3.4, -0.9], "r²SCAN+rVV10": [-7.7, -4.0, -1.3], "optB88-vdW": [-6.6, -3.0, -0.5], "RPBE": [-3.4, -0.4, 1.7], "range": [4.3, 3.6, 3.0], "range_without_RPBE": [1.1, 1.0, 0.8]}}, "from_the_gas": {"about": "Of an ideal gas that is trapped at every collision, and then either leaves or takes this step, on 15 sites a nm². It assumes a free way to where the path begins, which may be a ready hole in the layer, so the real chance may be orders of magnitude lower.", "collisions_per_site_and_s_at_10_Pa": [6500.0, 5900.0, 5400.0], "log10_chance_per_collision_if_the_way_in_is_free": {"rev-vdW-DF2": [-0.1, -0.3, -0.5], "r²SCAN+rVV10": [0.0, 0.0, 0.0], "optB88-vdW": [0.0, 0.0, -0.2], "RPBE": [-15.9, -13.7, -12.1], "range": [15.9, 13.7, 12.1], "range_without_RPBE": [0.1, 0.3, 0.5]}}}, "in_rev-vdW-DF2": {"apart": {"CH3CH2I*": "I to 3 Ru", "C2H5*": "C to 1 Ru", "I*": "I to 3 Ru"}, "along_the_path": {"before": {"eV_against_the_top_on_the_structures_mesh": -0.47, "parting_C5–I8_Å": 2.28, "bonded": "I to 2 Ru"}, "top": {"eV_against_the_top_on_the_structures_mesh": 0.0, "parting_C5–I8_Å": 2.88, "bonded": "I to 3 Ru"}, "after": {"eV_against_the_top_on_the_structures_mesh": -1.21, "parting_C5–I8_Å": 3.48, "bonded": "C to 1 Ru; I to 3 Ru"}}, "at_the_top": {"bonds_to_the_slab_Å": {"I8–Ru(s)": [2.65, 2.66, 2.96]}, "own_bonds_Å": {"C1–H2": 1.1, "C1–H3": 1.1, "C1–H4": 1.11, "C1–C5": 1.49, "C5–H6": 1.1, "C5–H7": 1.09}, "bader_charge_e": -0.15, "bader_charges_e": {"C1": 0.03, "H2": 0.0, "H3": -0.0, "H4": 0.0, "C5": -0.14, "H6": 0.02, "H7": 0.01, "I8": -0.09}, "work_function_eV": {"the_layer_alone": 3.69, "with_it": 3.73}, "moment_of_the_cell_μB": 0.59, "wavenumbers_cm-1": "230i 61 88 95 117 128 143 170 232 407 743 810 942 1047 1166 1339 1386 1417 1429 2852 2932 2942 3007 3108", "to_the_nearest_spectators_Å": ["H6–C(l) 2.67", "I8–H(l) 2.90", "I8–H(l) 2.97"], "structure_Å": "C1 0.00 0.00 4.14; H2 0.02 -1.04 3.79; H3 0.94 0.19 4.68; H4 -0.82 0.07 4.89; C5 -0.24 0.96 3.02; H6 -0.94 0.66 2.23; H7 -0.33 2.02 3.29; I8 2.34 1.90 2.16; Ru(s) 2.67 0.53 -0.10; Ru(s) 1.35 2.90 -0.08; Ru(s) 4.04 2.87 -0.06; C(l) -3.35 -0.13 3.07; H(l) 0.62 4.06 3.06; H(l) 2.92 4.65 3.12"}}, "notes": ["The top's structure and vibrations were found without spin. Its single point has spin, which lowers it by 0.03 eV in rev-vdW-DF2.", "In RPBE the reactant lies above the free molecule at this structure, so barriers and rates from that state mean little there."], "doubts": ["The barrier to getting through the layer from the gas has no estimate here, and may be what limits this step.", "Some of these results are doubtful; see the notes after them."], "notes_on_the_results": {"doubts": ["The top had the program's warning on its electronic state: unconfirmed state."]}, "run_times": ["a search for a fragment's layers with the learned potential PET-MAD (141 atoms): 2,943 s on 16 vCPUs (AMD EPYC).", "anneals by molecular dynamics, and relaxations with a learned potential, and not DFT (99 atoms): 108 s on one shared H100.", "relaxations with a learned potential, and not DFT (99 atoms): 2 s on one shared H100.", "rev-vdW-DF2 relaxation of a slab in our DFT code, 5 runs (99 atoms): 84 to 169 s each on 16 vCPUs (AMD EPYC).", "rev-vdW-DF2 single point on a slab in our DFT code, with a search for lower electronic states, 3 runs (99 to 107 atoms): 53 to 802 s each on 16 vCPUs (AMD EPYC, Intel Xeon).", "a search for a fragment's poses with the learned potential PET-MAD (72 atoms): 176 s on 16 vCPUs (AMD EPYC).", "a search for a step's saddles with the learned potential PET-MAD, 2 runs (72 to 107 atoms): 1,967 to 3,465 s each on 16 vCPUs (AMD EPYC, Intel Xeon).", "a search for a fragment's poses among spectators with the learned potential PET-MAD (107 atoms): 464 s on 16 vCPUs (AMD EPYC).", "rev-vdW-DF2 search for a saddle and its ends in our DFT code, with the learned potential PET-MAD choosing the steps (107 atoms): 1,085 s on 16 vCPUs (Intel Xeon).", "r²SCAN+rVV10 single point on a slab in our DFT code, with a search for lower electronic states (99 atoms): 129 s on 16 vCPUs (AMD EPYC).", "optB88-vdW single point on a slab in our DFT code, with a search for lower electronic states (99 atoms): 46 s on 16 vCPUs (AMD EPYC).", "RPBE single point on a slab in our DFT code, with a search for lower electronic states (99 atoms): 39 s on 16 vCPUs (AMD EPYC).", "r²SCAN+rVV10 single point on a slab in our DFT code, with a search for lower electronic states (107 atoms): 2,233 s on 32 vCPUs (Intel Xeon).", "optB88-vdW single point on a slab in our DFT code, with a search for lower electronic states (107 atoms): 145 s on 32 vCPUs (AMD EPYC).", "RPBE single point on a slab in our DFT code, with a search for lower electronic states (107 atoms): 97 s on 32 vCPUs (AMD EPYC).", "rev-vdW-DF2 force constants of an adsorbate by finite differences in our DFT code, 2 runs (107 atoms): 320 to 321 s each on 16 vCPUs (AMD EPYC)."]}